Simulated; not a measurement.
{"title": "Li dissolved in Nb₄N₃", "series": ["Guests in Nb₄N₃, between the sites", "Guests in Nb₄N₃, on the Nb site", "Li in conducting nitrides, between the sites", "Li in conducting nitrides, on a metal's site"], "method": "Plane-wave PAW DFT in our DFT code, in a neutral periodic cell of the ideal crystal, of fixed size, at 0 K, with no zero-point energy or spin–orbit coupling. The learned potential PET-OMat-S 1.0 proposed starting structures, and gives none of the values. r²SCAN relaxed them with quicker settings: a 2×2×2 k-mesh, a smearing of 0.2 eV, coarser grids, larger cores for a host's late metals, and plane waves that fade out around 390 eV. r²SCAN's energies are single points at those structures, on a 6×6×6 mesh (interpolated from a coarser one) with that cutoff at 510 eV and a search for lower electronic and magnetic states, and are extrapolated from a smearing of 0.1 eV to none. PBEsol, RPBE and optB86b-vdW gave single points on the coarse mesh, with spin only where r²SCAN has moments and with those structures stretched to each one's own lattice, and take r²SCAN's correction for the mesh.", "definitions": "A solution energy is that of putting one guest atom in the crystal, and is positive where that costs energy. The guest comes from body-centred cubic Li. A removed host atom goes to a reservoir at either of two limits. Each is where the host meets that pure element (body-centred cubic Nb; N₂ gas) or, if that comes first, where the other element's vacancies cost nothing. Each method has its own limits, which are named as in r²SCAN. These are outer bounds, which ignore antisites, the host's other compounds and any that the guest would form. A relaxation volume is by how much the defect would swell the crystal at a fixed shape (which the bulk modulus also assumes), from the cell's pressure. The strain energy is roughly what that swelling would take off the solution energy, and hasn't been taken off. A route's highest saddle includes the making of any vacancy, and so is its activation energy in equilibrium, along its easiest direction. Routes and sites that aren't listed aren't compared, and may be lower.", "known_errors": "These solution energies haven't been checked against measurements. Interstitials' barriers in compounds haven't been checked against measurements. In compounds, activation energies were on average 51% off the measured ones, and 9 of 10 were too high. That misses our mark for the values. In tests, a final mesh 1.6 times as dense moved 9 solution energies by 0.03 eV on average (0.9% of their size, and 0.06 eV at most). Cells of twice the size moved 15 solution energies by 0.05 eV on average (1.4% of their size, and 0.19 eV at most). VASP in our DFT code's place moved 9 solution energies by 0.01 eV on average (0.3% of their size, and 0.03 eV at most).", "host": {"name": "Nb₄N₃", "structure": "Nb₄N₃ type, which is rock salt with ordered vacancies on a quarter of the nitrogen sites", "space_group": "I4/mmm (139)", "r²SCAN lattice constants, Å": [4.396, 4.396, 8.615], "r²SCAN bulk modulus, GPa": 299, "supercell": "112 sites, at least 12.31 Å from their images", "formation energy, eV per atom": {"r²SCAN": -1.13, "PBEsol": -1.17, "RPBE": -0.84, "optB86b-vdW": -1.16}, "r²SCAN mean Bader charges, e": {"Nb": 1.36, "N": -1.82}, "r²SCAN chemical potentials, in eV from the pure elements'": {"Nb-rich (where N vacancies cost nothing)": {"Nb": -0.1, "N": -2.51}, "N-rich (where Nb vacancies cost nothing)": {"Nb": -1.73, "N": -0.34}}}, "sites": {"on the Nb site": {"solution energy, eV": {"against pure Nb": {"r²SCAN": 0.07, "PBEsol": 0.41, "RPBE": 0.0, "optB86b-vdW": 0.27}, "Nb-rich (where N vacancies cost nothing)": {"r²SCAN": -0.03, "PBEsol": 0.39, "RPBE": -0.08, "optB86b-vdW": 0.26}, "N-rich (where Nb vacancies cost nothing)": {"r²SCAN": -1.66, "PBEsol": -1.64, "RPBE": -1.45, "optB86b-vdW": -1.76}}, "agreement": "r²SCAN, PBEsol, RPBE and optB86b-vdW put its value against pure Nb from 0.00 to 0.41 eV, a spread of 586% of r²SCAN's value.", "in r²SCAN": {"guest's nearest atoms' distances, Å": {"N": [2.15, 2.17, 2.17, 2.17, 2.18]}, "guest's Bader charge, e": 0.88, "guest's Bader volume, Å³": 2.9, "guest's moment, μB": 0.0, "relaxation volume, Å³": -2.8, "those distances in the perfect crystal, Å": {"N": [2.2, 2.2, 2.2, 2.2, 2.23]}, "guest's distance from the site, Å": 0.12, "largest move of a host atom, Å": 0.05, "strain energy of the fixed cell, eV": 0.01, "atoms around the guest (x y z from it, Å)": "N 0.00 0.00 2.15; N 0.00 -2.17 -0.04; N 2.17 0.00 -0.04; N 0.00 2.17 -0.04; N -2.18 0.00 -0.04; Nb 0.00 2.18 2.09; Nb 2.18 0.00 2.09; Nb -2.18 0.00 2.09; Nb 0.00 -2.18 2.09; Nb 2.16 -2.16 0.02; Nb 2.16 2.17 0.02; Nb -2.17 2.16 0.02; Nb -2.16 -2.17 0.02; Nb 2.24 0.00 -2.19; Nb 0.00 2.24 -2.19; Nb 0.00 -2.24 -2.19; Nb -2.24 0.00 -2.19", "each Wyckoff site's energy over the lowest, with the quicker settings, eV": [["4c", 0.62], ["4e", 0.0]]}}, "added, as an interstitial": {"solution energy, eV": {"r²SCAN": 3.49, "PBEsol": 3.22, "RPBE": 3.31, "optB86b-vdW": 3.23}, "agreement": "r²SCAN, PBEsol, RPBE and optB86b-vdW put it from 3.22 to 3.49 eV, a spread of 8% of r²SCAN's value.", "in r²SCAN": {"form": "The guest lies off the sites, 2.08 Å from the nearest.", "guest's nearest atoms' distances, Å": {"Nb": [2.26, 2.26, 2.31, 2.31, 2.31, 2.31]}, "guest's Bader charge, e": 0.72, "guest's Bader volume, Å³": 2.3, "guest's moment, μB": 0.0, "relaxation volume, Å³": 7.1, "atoms around the guest (x y z from it, Å)": "Nb 0.00 0.00 2.26; Nb 0.00 0.00 -2.26; Nb -2.31 0.00 0.00; Nb 0.00 2.31 0.00; Nb 2.31 0.00 0.00; Nb 0.00 -2.31 0.00; N 2.21 0.00 2.15; N 0.00 -2.21 -2.15; N 2.21 0.00 -2.16; N -2.21 0.00 2.15; N 0.00 2.21 2.15; N 0.00 -2.21 2.16; N 0.00 2.21 -2.16; N -2.21 0.00 -2.15; N 2.20 2.20 0.00; N 2.20 -2.20 0.00; N -2.20 -2.20 0.00; N -2.20 2.20 0.00", "strain energy of the fixed cell, eV": 0.04}}}, "compared": {"Nb-rich (where N vacancies cost nothing)": {"lowest of these sites": {"r²SCAN": "Nb site", "PBEsol": "Nb site", "RPBE": "Nb site", "optB86b-vdW": "Nb site"}, "each route's highest saddle over the guest on its lowest site, eV": {"as an interstitial": {"r²SCAN": 5.04, "PBEsol": 4.77, "RPBE": 5.02, "optB86b-vdW": 4.73}, "by Nb vacancies": {"r²SCAN": 5.2, "PBEsol": 5.66, "RPBE": 4.68, "optB86b-vdW": 5.45}}, "lowest of these routes": {"r²SCAN": "as an interstitial", "PBEsol": "as an interstitial", "RPBE": "by Nb vacancies", "optB86b-vdW": "as an interstitial"}}, "N-rich (where Nb vacancies cost nothing)": {"lowest of these sites": {"r²SCAN": "Nb site", "PBEsol": "Nb site", "RPBE": "Nb site", "optB86b-vdW": "Nb site"}, "each route's highest saddle over the guest on its lowest site, or in a pair with a vacancy where that lies lower, eV": {"as an interstitial": {"r²SCAN": 6.69, "PBEsol": 6.81, "RPBE": 6.39, "optB86b-vdW": 6.74}, "by Nb vacancies": {"r²SCAN": 3.58, "PBEsol": 3.62, "RPBE": 3.31, "optB86b-vdW": 3.44}}, "such a pair's depth under the lowest site, with its vacancy paid for and with no clusters, eV": {"on Nb sites": {"r²SCAN": 0.01, "PBEsol": -0.19, "RPBE": -0.02, "optB86b-vdW": -0.06}}, "lowest of these routes": {"r²SCAN": "by Nb vacancies", "PBEsol": "by Nb vacancies", "RPBE": "by Nb vacancies", "optB86b-vdW": "by Nb vacancies"}}}, "run_times": ["r²SCAN relaxation of the perfect supercell, in our DFT code (112 atoms): 61 s on 16 vCPUs (AMD EPYC).", "r²SCAN single points at the full cutoff, on the fine mesh with a search for lower electronic states, and on the coarse mesh, in our DFT code (112 atoms): 877 s on 16 vCPUs (AMD EPYC).", "single points in PBEsol, RPBE, optB86b-vdW, in our DFT code (112 atoms): 143 s on 8 vCPUs (AMD EPYC).", "relaxations of a reference crystal or molecule in each functional, in our DFT code, 8 runs (1 to 7 atoms): 4 to 106 s each on 8 vCPUs (AMD EPYC).", "a search for single sites' forms with the learned potential PET-OMat-S 1.0, which only proposes structures (112 atoms): 118 s on 4 vCPUs (AMD EPYC).", "r²SCAN relaxations of one site, in our DFT code (112 atoms): 191 s on 8 vCPUs (AMD EPYC 9755).", "r²SCAN single points at the full cutoff, on the fine mesh with a search for lower electronic states, and on the coarse mesh, in our DFT code, 4 runs (112 to 113 atoms): 41 to 51 s each on one H100.", "single points in PBEsol, RPBE, optB86b-vdW, in our DFT code, 2 runs (112 to 113 atoms): 12 to 21 s each on one H100.", "a search for forms and paths with the learned potential PET-OMat-S 1.0, which only proposes structures, 2 runs (113 atoms): 512 to 988 s each on 8 vCPUs (Intel Xeon).", "a stretch of the search for the lowest path, which is many r²SCAN relaxations and elastic bands, in our DFT code (113 atoms): 219 s on one H100."]}